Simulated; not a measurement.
{"material": "amorphous Y₂O₃ on monolayer MoSe₂", "family": "amorphous insulators on monolayer channels", "design": {"channel": "MoSe2", "host": "Y", "guest": null, "share": 0.4, "nitrogen": 0}, "what": "one periodic stack of partly crystallised Y₂O₃ and monolayer MoSe₂, with two interfaces", "formula": "Mo12Y46H8O73Se24", "method": "A stack is periodic, with one perfect trigonal prismatic sheet of 12 formula units between the two faces of a film of the insulator. The film was melted and quenched alone by the learned potential PET-MAD, with every mass set to 25 u, and four hydrogens on each face, which extra anions balance (two H₂O in an oxide). Restraints kept it within 21 Å, the anions apart, and each hydrogen on an anion near its face. That potential, with D3's dispersion, laid the sheet on the film and set the stack's height. Then r²SCAN+rVV10 relaxed its atoms for up to about eight steps at Γ, and r²SCAN at one other k-point lined up the sheet and the film's middle by the potentials at their atoms. The insulator's edges are medians over 6 cells of the glass alone, which PET-MAD quenched and r²SCAN relaxed. They are from PBE0 with 1/ε∞ of exact exchange, in one snapshot of PET-MAD's zero-point and 300 K vibrations. The sheet is cut from the 2H crystal, as r²SCAN+rVV10 relaxes that. Its edges are the free sheet's in HSE06, each moved as spin–orbit coupling moves r²SCAN's. The code is our DFT code, but for the crystal, the spin–orbit shifts and the glass's ε∞, which are VASP's.", "check_against_measurements": {"summary": "This method failed its check, against 20 barriers for holes by photoemission on MoS₂ and WS₂ of one or more layers. A change of insulator was 1.31 eV off (root mean square), where 0.5 was allowed and predicting no change gives 1.28. The values were 1.0 eV off, and the worst, one each of TiO₂ and ZnO, 2.5 eV. Three changes of channel on silica were 0.95 eV off, against 0.57. Six conduction edges by internal photoemission were from 0.4 eV too low to 1.4 eV too high. These figures are from before hydrogen was tethered to the anions in the melt. The channel's gap, which the barrier for electrons subtracts, is unchecked, as are the density, the permittivity and the bonds.", "properties": {}}, "caveats": ["The barriers rest on the dipoles of the film's faces, which the potential and the assumed amount of hydrogen set, and the standard errors leave that out. The potential feels no long-range field, and nothing keeps a film unpolarised. So a stack's barriers are for the film's middle, between faces whose own can differ by 2 eV. An insulator that is grown on a sheet may meet it quite differently, and its screening of the sheet's gap isn't included.", "A stack has a gap if r²SCAN gives it over 0.3 eV at its one k-point. The others are averaged in, and the mean is unsound if they are the majority.", "By our own rule, a cell is partly crystallised if its cations' strongest Bragg peak is over half a perfect crystal's. Glassy ones have 0.15 to 0.4 of it, and some lie between.", "The hybrid's gaps of these glasses can miss those of real films by about 2 eV either way. Silica's is 9.9 eV against a measured 8.9 (Afanas'ev and Stesmans, 2000).", "The quick quench leaves defects in some films, such as molecules of water, or silicon with under four anions."], "this_stack": {"electron_barrier_ev": 3.058, "hole_barrier_ev": 0.607, "r2scan_gap_at_one_k_point_ev": 1.115}, "mean_of_all_stacks": {"electron_barrier_ev": 2.875, "hole_barrier_ev": 0.791, "percent_with_a_gap": 100.0}, "partly_crystallised": true, "strongest_bragg_peak_of_the_cations": 0.538, "closest_pair_across_without_hydrogen": {"atoms": "Se–O", "angstrom": 2.99}, "hydrogens_on_no_anion": 0, "oxygens_with_two_or_more_hydrogens": 0, "quench_ps": 14.7, "structure_from_learned_potential": {"lattice_angstrom": [[11.46, 0.0, 0.0], [-5.73, 9.924, 0.0], [0.0, 0.0, 23.281]], "sites_fractional": [["Mo", 0.1426, 0.6437, 0.0677], ["Se", 0.8097, 0.3085, 0.9987], ["Se", 0.8088, 0.3108, 0.1359], ["Mo", 0.3104, 0.9783, 0.0687], ["Se", 0.9763, 0.6447, 0.9963], ["Se", 0.9758, 0.6427, 0.139], ["Mo", 0.1448, 0.1447, 0.0688], ["Se", 0.8128, 0.8128, 0.9966], ["Se", 0.8099, 0.8098, 0.1397], ["Mo", 0.3112, 0.4778, 0.0675], ["Se", 0.9784, 0.1439, 0.998], ["Se", 0.9762, 0.144, 0.1396], ["Mo", 0.4769, 0.8092, 0.0687], ["Se", 0.144, 0.477, 0.9965], ["Se", 0.1448, 0.479, 0.1386], ["Mo", 0.4777, 0.3121, 0.068], ["Se", 0.1439, 0.9779, 0.9974], ["Se", 0.1441, 0.9778, 0.1398], ["Mo", 0.6448, 0.6455, 0.0672], ["Se", 0.3098, 0.3098, 0.9964], ["Se", 0.3127, 0.3125, 0.139], ["Mo", 0.8103, 0.9762, 0.0687], ["Se", 0.4772, 0.6445, 0.9961], ["Se", 0.4779, 0.6433, 0.1387], ["Mo", 0.6413, 0.1403, 0.0681], ["Se", 0.3116, 0.8126, 0.9981], ["Se", 0.309, 0.8098, 0.1388], ["Mo", 0.8097, 0.4793, 0.0672], ["Se", 0.4768, 0.1449, 0.9976], ["Se", 0.4778, 0.1451, 0.1392], ["Mo", 0.977, 0.8109, 0.0684], ["Se", 0.6432, 0.4783, 0.9956], ["Se", 0.6435, 0.4788, 0.1385], ["Mo", 0.979, 0.3111, 0.068], ["Se", 0.6423, 0.9739, 0.998], ["Se", 0.6431, 0.9759, 0.1402], ["Y", 0.5618, 0.2269, 0.6408], ["Y", 0.9068, 0.8476, 0.3197], ["Y", 0.2787, 0.5127, 0.3168], ["O", 0.7615, 0.9404, 0.7642], ["O", 0.179, 0.0456, 0.4754], ["O", 0.0995, 0.5571, 0.3342], ["O", 0.0357, 0.7915, 0.8454], ["O", 0.5758, 0.5745, 0.6121], ["O", 0.0344, 0.1362, 0.8376], ["Y", 0.0347, 0.4243, 0.4172], ["O", 0.0521, 0.4456, 0.8031], ["O", 0.4048, 0.7904, 0.8008], ["O", 0.8427, 0.7011, 0.6633], ["O", 0.3505, 0.1255, 0.8171], ["O", 0.9278, 0.2049, 0.3812], ["Y", 0.2457, 0.2425, 0.8234], ["Y", 0.7267, 0.479, 0.4223], ["O", 0.797, 0.6495, 0.2718], ["O", 0.4612, 0.0224, 0.6779], ["O", 0.8238, 0.3571, 0.4517], ["O", 0.6502, 0.8711, 0.5339], ["O", 0.7536, 0.1279, 0.5169], ["O", 0.7983, 0.7099, 0.7736], ["O", 0.0758, 0.7974, 0.2805], ["O", 0.4547, 0.1465, 0.5503], ["Y", 0.4889, 0.6911, 0.5761], ["Y", 0.4133, 0.4485, 0.43], ["Y", 0.8682, 0.0259, 0.5548], ["O", 0.1407, 0.5203, 0.4942], ["O", 0.3653, 0.7166, 0.3626], ["O", 0.7845, 0.9285, 0.2862], ["O", 0.7861, 0.0873, 0.8864], ["O", 0.7147, 0.417, 0.593], ["Y", 0.5249, 0.3951, 0.5467], ["Y", 0.0428, 0.7902, 0.705], ["O", 0.859, 0.3298, 0.2657], ["Y", 0.1558, 0.6454, 0.5689], ["O", 0.3796, 0.3911, 0.3358], ["Y", 0.8197, 0.6594, 0.5729], ["Y", 0.7111, 0.0584, 0.6945], ["Y", 0.1576, 0.3634, 0.5473], ["Y", 0.3804, 0.4496, 0.6785], ["O", 0.0494, 0.9674, 0.7485], ["Y", 0.6177, 0.9239, 0.8344], ["Y", 0.7248, 0.5154, 0.7232], ["O", 0.2386, 0.8497, 0.4269], ["Y", 0.7096, 0.7782, 0.6979], ["O", 0.1646, 0.9874, 0.6477], ["O", 0.6817, 0.1231, 0.7817], ["Y", 0.6005, 0.5881, 0.8298], ["O", 0.6271, 0.8813, 0.4072], ["O", 0.8837, 0.8494, 0.5251], ["Y", 0.2626, 0.8887, 0.8404], ["Y", 0.5718, 0.8508, 0.3144], ["O", 0.491, 0.0192, 0.8742], ["O", 0.4804, 0.2977, 0.2499], ["O", 0.2464, 0.2555, 0.7312], ["O", 0.2968, 0.5234, 0.6087], ["O", 0.3796, 0.1172, 0.3477], ["Y", 0.8329, 0.3316, 0.5505], ["Y", 0.271, 0.5706, 0.8183], ["Y", 0.3588, 0.7962, 0.704], ["O", 0.6832, 0.7848, 0.8656], ["O", 0.9337, 0.5583, 0.7392], ["Y", 0.9072, 0.2249, 0.8114], ["O", 0.6886, 0.5738, 0.4985], ["Y", 0.3113, 0.0881, 0.7179], ["O", 0.067, 0.0754, 0.3222], ["Y", 0.9412, 0.562, 0.8331], ["O", 0.3206, 0.3306, 0.5169], ["Y", 0.0339, 0.8195, 0.4599], ["O", 0.8101, 0.3355, 0.8638], ["O", 0.48, 0.6376, 0.2775], ["Y", 0.2824, 0.2061, 0.2918], ["O", 0.4141, 0.913, 0.2771], ["Y", 0.9117, 0.8943, 0.8222], ["O", 0.8339, 0.9768, 0.6485], ["O", 0.3701, 0.7973, 0.5485], ["Y", 0.9026, 0.5478, 0.3009], ["O", 0.0883, 0.1746, 0.6003], ["O", 0.4675, 0.6339, 0.48], ["Y", 0.2276, 0.7885, 0.3399], ["Y", 0.5705, 0.1969, 0.2973], ["O", 0.7097, 0.1687, 0.6189], ["Y", 0.0646, 0.1328, 0.4185], ["O", 0.3717, 0.4591, 0.8446], ["Y", 0.0337, 0.1086, 0.6894], ["O", 0.6236, 0.5954, 0.3861], ["O", 0.6969, 0.3995, 0.3336], ["O", 0.3968, 0.2795, 0.6316], ["O", 0.0028, 0.6824, 0.5334], ["Y", 0.0556, 0.4684, 0.6986], ["Y", 0.5512, 0.0081, 0.5534], ["Y", 0.7001, 0.765, 0.4567], ["O", 0.1737, 0.6641, 0.8755], ["O", 0.141, 0.3167, 0.2629], ["Y", 0.724, 0.11, 0.4235], ["O", 0.0138, 0.4251, 0.6027], ["O", 0.201, 0.384, 0.4018], ["O", 0.5704, 0.293, 0.729], ["O", 0.5531, 0.5669, 0.7361], ["Y", 0.5917, 0.2339, 0.817], ["O", 0.9321, 0.6594, 0.386], ["O", 0.938, 0.2325, 0.7159], ["O", 0.003, 0.1967, 0.4933], ["O", 0.6978, 0.4643, 0.8215], ["Y", 0.5831, 0.5178, 0.2934], ["Y", 0.2377, 0.1179, 0.5714], ["Y", 0.8974, 0.1487, 0.2942], ["O", 0.1545, 0.6901, 0.6621], ["O", 0.6752, 0.0893, 0.3272], ["O", 0.2428, 0.8796, 0.7511], ["Y", 0.3838, 0.0985, 0.4433], ["O", 0.9122, 0.9008, 0.4113], ["O", 0.5493, 0.8233, 0.6647], ["O", 0.5129, 0.0145, 0.4588], ["Y", 0.4123, 0.7879, 0.4511], ["O", 0.27, 0.5558, 0.7259], ["O", 0.5151, 0.3251, 0.4493], ["H", 0.1387, 0.3409, 0.2234], ["H", 0.0871, 0.8184, 0.2402], ["H", 0.3898, 0.8916, 0.2372], ["H", 0.8821, 0.3436, 0.2255], ["H", 0.5084, 0.0407, 0.9144], ["H", 0.8079, 0.2907, 0.8992], ["H", 0.8414, 0.0651, 0.9097], ["H", 0.1709, 0.6562, 0.9167]]}, "structure_after_r2scan": {"lattice_angstrom": [[11.46, 0.0, 0.0], [-5.73, 9.924, 0.0], [0.0, 0.0, 23.281]], "sites_fractional": [["Mo", 0.1129, 0.6398, 0.0713], ["Se", 0.7788, 0.3047, 0.0018], ["Se", 0.7759, 0.3046, 0.1433], ["Mo", 0.2802, 0.9744, 0.072], ["Se", 0.9458, 0.6395, 0.0001], ["Se", 0.9467, 0.6385, 0.1435], ["Mo", 0.1151, 0.1409, 0.0731], ["Se", 0.7822, 0.808, 0.0002], ["Se", 0.7797, 0.8052, 0.1445], ["Mo", 0.2818, 0.4737, 0.0713], ["Se", 0.9496, 0.1411, 0.0026], ["Se", 0.9471, 0.1403, 0.1446], ["Mo", 0.447, 0.8049, 0.0722], ["Se", 0.1124, 0.4711, 0.0005], ["Se", 0.1152, 0.4754, 0.1425], ["Mo", 0.4492, 0.3077, 0.0718], ["Se", 0.1127, 0.974, 0.0008], ["Se", 0.1137, 0.9733, 0.1442], ["Mo", 0.6143, 0.6414, 0.0713], ["Se", 0.2808, 0.3058, 0.0005], ["Se", 0.285, 0.3081, 0.1431], ["Mo", 0.7818, 0.9725, 0.0728], ["Se", 0.4471, 0.6403, 0.9994], ["Se", 0.4473, 0.6394, 0.1435], ["Mo", 0.6118, 0.1375, 0.0719], ["Se", 0.2818, 0.8088, 0.0011], ["Se", 0.2792, 0.8059, 0.1428], ["Mo", 0.7795, 0.4732, 0.072], ["Se", 0.4466, 0.1406, 0.0005], ["Se", 0.4471, 0.1403, 0.1434], ["Mo", 0.9463, 0.8059, 0.0725], ["Se", 0.6145, 0.4746, 0.9997], ["Se", 0.6138, 0.4748, 0.1434], ["Mo", 0.9458, 0.3063, 0.0729], ["Se", 0.6146, 0.9707, 0.0015], ["Se", 0.6143, 0.9716, 0.1438], ["Y", 0.5678, 0.224, 0.6381], ["Y", 0.9195, 0.8665, 0.3101], ["Y", 0.2991, 0.5448, 0.3157], ["O", 0.7618, 0.9358, 0.7649], ["O", 0.1841, 0.0299, 0.4749], ["O", 0.1356, 0.6011, 0.3166], ["O", 0.0383, 0.7879, 0.8472], ["O", 0.5758, 0.5677, 0.6082], ["O", 0.0364, 0.1323, 0.8372], ["Y", 0.0351, 0.4506, 0.414], ["O", 0.0555, 0.4414, 0.8041], ["O", 0.4084, 0.7878, 0.8], ["O", 0.8438, 0.6957, 0.6622], ["O", 0.3542, 0.1224, 0.8153], ["O", 0.9571, 0.2247, 0.3852], ["Y", 0.2488, 0.2386, 0.8211], ["Y", 0.7247, 0.4642, 0.42], ["O", 0.811, 0.6607, 0.2732], ["O", 0.4671, 0.02, 0.6778], ["O", 0.8157, 0.3421, 0.449], ["O", 0.6551, 0.8714, 0.5311], ["O", 0.772, 0.1312, 0.5175], ["O", 0.7976, 0.7053, 0.7735], ["O", 0.0922, 0.8264, 0.2801], ["O", 0.4566, 0.1409, 0.5473], ["Y", 0.4944, 0.6902, 0.5733], ["Y", 0.4167, 0.4543, 0.4289], ["Y", 0.8699, 0.0156, 0.5563], ["O", 0.0775, 0.4709, 0.5027], ["O", 0.3982, 0.7571, 0.3535], ["O", 0.8086, 0.9564, 0.2773], ["O", 0.7841, 0.0834, 0.8897], ["O", 0.7192, 0.413, 0.5899], ["Y", 0.5273, 0.3894, 0.5437], ["Y", 0.0491, 0.7881, 0.701], ["O", 0.9018, 0.3581, 0.2632], ["Y", 0.1628, 0.6332, 0.5713], ["O", 0.3821, 0.3984, 0.3362], ["Y", 0.8225, 0.6519, 0.5714], ["Y", 0.7143, 0.0567, 0.6944], ["Y", 0.1536, 0.3484, 0.5471], ["Y", 0.3837, 0.4462, 0.6749], ["O", 0.0509, 0.9613, 0.7475], ["Y", 0.6191, 0.9199, 0.8344], ["Y", 0.7293, 0.5126, 0.722], ["O", 0.2488, 0.8427, 0.4239], ["Y", 0.7131, 0.7758, 0.6975], ["O", 0.1709, 0.982, 0.6463], ["O", 0.6852, 0.1197, 0.7826], ["Y", 0.6031, 0.5843, 0.8274], ["O", 0.6569, 0.891, 0.4024], ["O", 0.8864, 0.8418, 0.5214], ["Y", 0.2657, 0.8856, 0.8384], ["Y", 0.5991, 0.8749, 0.31], ["O", 0.4906, 0.0158, 0.8753], ["O", 0.4849, 0.3006, 0.2501], ["O", 0.2516, 0.2527, 0.7296], ["O", 0.2977, 0.5222, 0.6026], ["O", 0.3767, 0.1061, 0.346], ["Y", 0.8493, 0.3373, 0.5487], ["Y", 0.2754, 0.567, 0.8169], ["Y", 0.3643, 0.794, 0.7032], ["O", 0.6834, 0.7798, 0.8661], ["O", 0.9386, 0.5583, 0.7396], ["Y", 0.9092, 0.2207, 0.8125], ["O", 0.6947, 0.5665, 0.4959], ["Y", 0.3182, 0.0857, 0.7162], ["O", 0.0766, 0.0888, 0.3228], ["Y", 0.9438, 0.5583, 0.8328], ["O", 0.3213, 0.3284, 0.5126], ["Y", 0.0457, 0.8, 0.4592], ["O", 0.8123, 0.3327, 0.8659], ["O", 0.5084, 0.6567, 0.2759], ["Y", 0.2883, 0.2162, 0.2925], ["O", 0.4507, 0.952, 0.2685], ["Y", 0.9157, 0.8897, 0.8212], ["O", 0.8376, 0.973, 0.6498], ["O", 0.3732, 0.7914, 0.5428], ["Y", 0.9215, 0.5596, 0.3005], ["O", 0.097, 0.1736, 0.6034], ["O", 0.4827, 0.6409, 0.477], ["Y", 0.2608, 0.8268, 0.3325], ["Y", 0.5714, 0.1946, 0.2979], ["O", 0.7131, 0.1636, 0.6173], ["Y", 0.0622, 0.0999, 0.4208], ["O", 0.3742, 0.4541, 0.8433], ["Y", 0.0371, 0.1073, 0.6911], ["O", 0.6312, 0.5909, 0.3855], ["O", 0.7087, 0.4033, 0.3282], ["O", 0.4003, 0.2738, 0.6288], ["O", 0.0126, 0.6797, 0.5371], ["Y", 0.0575, 0.464, 0.701], ["Y", 0.5623, 0.007, 0.5508], ["Y", 0.7113, 0.7609, 0.454], ["O", 0.1794, 0.6619, 0.8746], ["O", 0.1572, 0.333, 0.2645], ["Y", 0.7461, 0.1225, 0.4243], ["O", 0.015, 0.4155, 0.6102], ["O", 0.2359, 0.4691, 0.403], ["O", 0.5763, 0.2892, 0.727], ["O", 0.5554, 0.5604, 0.7334], ["Y", 0.5946, 0.2313, 0.8156], ["O", 0.9488, 0.611, 0.3947], ["O", 0.9388, 0.2271, 0.7182], ["O", 0.0138, 0.1641, 0.4953], ["O", 0.7009, 0.4606, 0.8205], ["Y", 0.5944, 0.5225, 0.2948], ["Y", 0.2394, 0.1103, 0.5704], ["Y", 0.923, 0.1744, 0.2969], ["O", 0.161, 0.6867, 0.6616], ["O", 0.7006, 0.1114, 0.3266], ["O", 0.2455, 0.8761, 0.7495], ["Y", 0.3921, 0.0949, 0.4447], ["O", 0.9291, 0.8776, 0.4042], ["O", 0.552, 0.8182, 0.662], ["O", 0.5295, 0.0179, 0.456], ["Y", 0.4322, 0.7952, 0.4453], ["O", 0.2755, 0.5511, 0.7246], ["O", 0.5129, 0.3178, 0.4461], ["H", 0.1573, 0.3574, 0.2248], ["H", 0.0979, 0.8301, 0.2387], ["H", 0.4218, 0.925, 0.2295], ["H", 0.9734, 0.3919, 0.2349], ["H", 0.5153, 0.0388, 0.9149], ["H", 0.8071, 0.2768, 0.8981], ["H", 0.8425, 0.0567, 0.908], ["H", 0.1713, 0.657, 0.9157]]}, "definitions": "The barrier for holes is the channel's valence edge less the insulator's, and that for electrons is the insulator's conduction edge less the channel's. By our own rule, the glass's valence edge passes over one filled level for every 20 anions, which in oxides usually puts it 0.2 to 0.7 eV under the highest, and with nitrogen can put it further. Its conduction edge passes over up to as many empty levels that are spread over fewer than ten atoms.", "run_times": ["r²SCAN and HSE06 on the channel in our DFT code, 2 runs (3 to 12 atoms): 10 to 58 s each on 16 vCPUs (AMD EPYC).", "melt, quench and vibrations of the glass with PET-MAD, 6 runs (100 atoms): 794 to 1,457 s each on 4 vCPUs (AMD EPYC, Intel Xeon).", "r²SCAN relaxation of the glass in our DFT code, 6 runs (100 atoms): 71 to 793 s each on 16 vCPUs (AMD EPYC, Intel Xeon).", "levels of the glass in our DFT code, once with HSE06 and twice with dielectric-dependent PBE0, 6 runs (100 atoms): 268 to 374 s each on 16 vCPUs (AMD EPYC, Intel Xeon).", "melt and quench of the film with PET-MAD, 16 runs (127 atoms): 957 to 2,877 s each on 4 vCPUs (AMD EPYC, Intel Xeon).", "relaxation of the sheet on the film with PET-MAD and D3, 16 runs (163 atoms): 253 to 617 s each on 4 vCPUs (AMD EPYC, Intel Xeon).", "r²SCAN+rVV10 relaxation of the stack in our DFT code, 16 runs (163 atoms): 69 to 204 s each on 16 vCPUs (AMD EPYC, Intel Xeon)."]}